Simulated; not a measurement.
{"formula": "ZnNiFe4O8", "space_group": "R3m", "property": "magnetic ordering temperature, exchange couplings and magnons", "method": {"name": "r²SCAN linear response, with a classical Monte Carlo", "program": "The DFT code and UppASD 6.0.2"}, "notes": ["The spins are turned slightly, with all the electrons free to relax, and the energy is mapped on E = −Σ J e·e over pairs of unit vectors, so a positive J favours parallel spins.", "In a ferrimagnet the Curie–Weiss temperature describes only the susceptibility far above the transition, and says little about the transition itself.", "The response leaves out the U with which the crystal was relaxed.", "The Curie–Weiss temperature is much rougher than an ordering temperature, and can have the wrong sign where couplings compete.", "A coupling's neighbours are the number of such pairs that an atom of its first site has, on average.", "An element's sites are numbered as they come in the structure.", "The remaining notes are on the crystal's structure and ground state.", "In our tests on oxides, the gap in r²SCAN with a U missed measured ones by 0.5 eV on average, and was about as often too wide as too narrow.", "r²SCAN+U can choose the wrong magnetic order, or give one to a crystal that really has none."], "values": {"curie_temperature_K": 410, "mean_field_temperature_K": 688, "curie_weiss_temperature_K": -739, "model_keeps_the_order": true, "magnon_bandwidth_meV": 155, "spin_wave_stiffness_meV_Å2": 144, "exchange_stiffness_pJ_per_m": 4.7, "mean_spins_with_what_they_induce_μB": {"Ni": 1.97, "Fe1": 4.56, "Fe2": 4.86}, "chief_couplings": [{"pair": "Ni–Fe2", "distance_Å": 2.94, "neighbours": 3, "spins": "parallel", "J_meV": 2.7}, {"pair": "Ni–Fe2", "distance_Å": 2.99, "neighbours": 3, "spins": "parallel", "J_meV": 5.4}, {"pair": "Fe2–Fe2", "distance_Å": 2.94, "neighbours": 2, "spins": "parallel", "J_meV": -9.4}, {"pair": "Fe2–Fe2", "distance_Å": 3.01, "neighbours": 2, "spins": "parallel", "J_meV": -1.0}, {"pair": "Fe1–Fe2", "distance_Å": 3.47, "neighbours": 6, "spins": "opposed", "J_meV": -39.0}, {"pair": "Fe1–Fe2", "distance_Å": 3.5, "neighbours": 3, "spins": "opposed", "J_meV": -32.9}, {"pair": "Ni–Fe1", "distance_Å": 3.5, "neighbours": 3, "spins": "opposed", "J_meV": -19.8}, {"pair": "Fe1–Fe1", "distance_Å": 5.92, "neighbours": 6, "spins": "parallel", "J_meV": -2.2}]}, "measured": ["Measured on Ni0.5Zn0.5Fe2O4 (alloy, Fd-3m): Curie temperature 573 K (polycrystal).", "Measured on Ni0.5Zn0.5Fe2O4 (alloy, spinel, Fd-3m): Curie temperature 550 K.", "Measured on Ni0.5Zn0.5Fe2O4 (alloy, spinel, Fd-3m): Curie temperature 538 K (bulk, before ball milling; ferrimagnetic Néel temperature)."], "structure": {"cell": {"a": 5.959, "c": 14.468}, "sites": [["Zn", "3a", 0, 0, 0], ["Ni", "3a", 0, 0, 0.3774], ["Fe", "3a", 0, 0, 0.7553], ["Fe", "9b", 0.1647, 0.8353, 0.2118], ["O", "3a", 0, 0, 0.136], ["O", "3a", 0, 0, 0.6224], ["O", "9b", 0.1596, 0.8404, 0.4655], ["O", "9b", 0.1783, 0.8217, 0.9555]], "relaxed_in": "r²SCAN+U (U = 2.4 eV on Ni and 2.5 eV on Fe)", "starting_structure": "a calculated one from the Materials Project"}, "ground_state": {"method": "r²SCAN+U", "program": "dft", "energy_above_hull_meV_per_atom": 8, "magnetic_order": "ferrimagnetic"}, "notes_on_the_results": {"notes": ["In this calculation it is an insulator. The moments on O1 (0.40 μB), O2 (0.15 μB) and O4 (0.36 μB) count as induced, and not as spins. Induced moments are by Hirshfeld's partitioning.", "All of one atom's couplings add up to: Ni +69.7, Fe1 +370, Fe2 +82.7 meV. In such a sum each counts as positive where it favours this order. The model fades them out between 7 and 14 Å, and each sum is of the faded ones, though the chief couplings are given whole. In the model, parallel spins lie 156 meV per spin above this order, with the structure held.", "In the model this order is stable against every small turn, so no spiral, canting or other order lies lower.", "The magnons are from linear spin-wave theory without anisotropy. Their stiffness is the geometric mean of three principal values that run from 130 to 190 meV Å².", "The response is on a k-mesh of 216 points, with a smearing of 0.05 eV.", "With the same couplings, quantum spins that all had one S would have mean-field and Curie–Weiss temperatures (S + 1)/S times as large as these classical ones. But the model's moments differ in size, and if the real spins do too, no such factor holds.", "For Cr, Mn, Fe and Ni, r²SCAN's couplings are usually too strong (judging by Alaei et al., arXiv:2504.15764). Classical spins order too low, which partly hides that in the temperature."]}, "run_times": {"this_property": ["r²SCAN single point (14 atoms, 5×5×5 k-mesh, spin-polarised, light settings): 19 s on 4 vCPUs (AMD EPYC).", "r²SCAN single point with exchange couplings (14 atoms, 6×6×6 k-mesh, spin-polarised): 5.0 min on 16 vCPUs (Intel Xeon).", "UppASD, classical Heisenberg Monte Carlo temperature scan with the model's ground state and spin waves (5 spins and 983 couplings per cell, supercells of some thousands of spins): 3.1 min on 2 vCPUs (AMD EPYC).", "Together these used 87 vCPU-minutes."]}}